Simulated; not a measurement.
{"formula": "RbCu2H3", "space_group": "Cmcm", "property": "effective masses", "method": {"name": "r²SCAN without spin–orbit coupling or phonons, as the bare bands' conductivity masses, averaged over each edge's carriers at 300 K", "program": "The DFT code and BoltzTraP2 26.3.1", "known_error": "In our tests against HSE06 with spin–orbit coupling, r²SCAN's mean masses were 8% off for the electrons of 12 semiconductors and 13% off for the holes of nine, which were mostly too light."}, "notes": ["A carrier's mass is the harmonic mean over directions.", "The distance to the next band is the least at one k-point, among the states within 0.1 eV of the edge.", "Coordinates of k are in the reciprocal axes of the conventional cell.", "The remaining notes are on the crystal's structure and ground state.", "The gap in r²SCAN is typically 20 to 30% too narrow, by our tests."], "values": {"electron_mass_mₑ": 0.45, "electron_masses_by_direction_mₑ": {"along c": 0.3, "along a": 0.52, "along b": 0.72}, "electron_density_of_states_mass_mₑ": 1.0, "effective_density_of_conduction_states_at_300_K_per_cm3": 2.7e+19, "conduction_bottom_at": "zone-boundary point k = (0, 1, 0.5)", "distance_to_the_next_conduction_band_eV": 0.0, "hole_mass_mₑ": 1.5, "hole_masses_by_direction_mₑ": {"along c": 0.57, "along a": 7.2, "along b": 15}, "hole_density_of_states_mass_mₑ": 9.0, "effective_density_of_valence_states_at_300_K_per_cm3": 6.8e+20, "valence_top_at": "near k = (0.47, 0.46, 0.48)", "distance_to_the_next_valence_band_eV": 0.0}, "structure": {"cell": {"a": 7.88, "b": 10.208, "c": 4.689}, "sites": [["Rb", "4c", 0, 0.1871, 0.25], ["Cu", "8e", 0.3441, 0, 0], ["H", "4c", 0, 0.5717, 0.25], ["H", "8g", 0.2342, 0.9207, 0.25]], "relaxed_in": "r²SCAN", "starting_structure": "a calculated one, made by putting other elements into a structure from the Materials Project or the Crystallography Open Database and relaxing it with the learned potential PET-OMat"}, "ground_state": {"method": "r²SCAN", "program": "dft", "energy_above_hull_meV_per_atom": 37, "magnetic_order": "none"}, "notes_on_the_results": {"notes": ["Two bands meet at the conduction bottom, to within 5 meV."]}, "run_times": {"this_property": ["r²SCAN single point with band energies, 2 runs (12 atoms, 54 k-points): 10 s (bands at 1 k-point) and 16 s (bands at 58 k-points) on 4 vCPUs (Intel Xeon).", "r²SCAN single point with band energies, 5 runs (12 atoms, 54 k-points): from 6 s (bands at 320 k-points) to 12 s (bands at 251 k-points) on 16 vCPUs, summing to 49 s.", "BoltzTraP2, band interpolation and Boltzmann transport (12 atoms, 4 bands, 807 irreducible k-points): 25 s on 4 vCPUs (AMD EPYC).", "Together these used 16 vCPU-minutes."]}}